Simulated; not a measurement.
{"formula": "YRh4B4", "space_group": "P4_2/nmc", "property": "shifts of the vibrations at Γ with pressure", "method": {"name": "harmonic modes at Γ, from force constants by perturbation theory in r²SCAN, in cells with 2% less and more volume, with the shape and atoms relaxed", "program": "The DFT code, with our own scripts for the modes and their slopes", "known_error": "In our only test on a metal, Sb, the slope was nearly twice the measured one, while in 14 insulators without moments, half of 62 measured slopes, all under 10 cm⁻¹ per GPa, were met within 0.4."}, "notes": ["A Grüneisen parameter is −d ln ν/d ln V, and a slope is that times the frequency over the bulk modulus, both at zero pressure and 0 K.", "In our tests, two codes' Grüneisen parameters differed by up to 0.15 for lines above 170 cm⁻¹, and mostly by up to 0.4 for those from 90 to 150, and none under 90 was compared. For a line near 90 cm⁻¹ that pressure softens fast, they were −5.9 and −4.4.", "In our tests on 20 non-magnetic metals in r²SCAN, 1.5 times the k-points along each axis changed the highest line's Grüneisen parameter by 3% or less in 18, and by 10 and 14% in the other two.", "The k-points can move a metal's low modes far: in our tests a denser mesh raised one by half in one metal, and made a large imaginary one real in another.", "The remaining notes are on the crystal's structure and ground state.", "A real form can lie above another if it is made at high pressure or temperature. DFT can also misrank two forms, as r²SCAN puts rutile above anatase, and hcp Co above bcc."], "caution": "Some of these results are doubtful; see the notes after them.", "structure": {"origin_choice": 2, "cell": {"a": 5.309, "c": 7.416}, "sites": [["Y", "2a", 0.75, 0.25, 0.75], ["Rh", "8g", 0.25, 0.5016, 0.6047], ["B", "8g", 0.25, 0.0799, 0.9003]], "relaxed_in": "r²SCAN", "starting_structure": "a measured one from the Crystallography Open Database"}, "values": {"highest_mode_slope_cm-1_per_GPa": 6.1, "highest_mode_gruneisen_parameter": 1.99, "least_gruneisen_parameter_of_modes_from_50_cm-1": -0.9, "modes": [{"frequency_cm-1": 72, "symmetry": "Eg", "allowed_in": "Raman", "gruneisen_parameter": -0.9, "slope_cm-1_per_GPa": -0.3, "kinetic_energy_and_motion": "Rh 67%, Y 25%"}, {"frequency_cm-1": 92, "symmetry": "A2g", "allowed_in": "neither Raman nor infrared", "gruneisen_parameter": 1.5, "slope_cm-1_per_GPa": 0.6, "kinetic_energy_and_motion": "Rh 97%"}, {"frequency_cm-1": 97, "symmetry": "Eu", "allowed_in": "infrared", "gruneisen_parameter": 0.8, "slope_cm-1_per_GPa": 0.3, "kinetic_energy_and_motion": "Rh 92%"}, {"frequency_cm-1": 120, "symmetry": "Eg", "allowed_in": "Raman", "gruneisen_parameter": 1.9, "slope_cm-1_per_GPa": 1.0, "kinetic_energy_and_motion": "Rh 85%"}, {"frequency_cm-1": 127, "symmetry": "B1g", "allowed_in": "Raman", "gruneisen_parameter": 2.7, "slope_cm-1_per_GPa": 1.4, "kinetic_energy_and_motion": "Rh 67%, Y 32%"}, {"frequency_cm-1": 130, "symmetry": "B1u", "allowed_in": "neither Raman nor infrared", "gruneisen_parameter": 2.2, "slope_cm-1_per_GPa": 1.2, "kinetic_energy_and_motion": "Rh 100%"}, {"frequency_cm-1": 133, "symmetry": "Eg", "allowed_in": "Raman", "gruneisen_parameter": 2.4, "slope_cm-1_per_GPa": 1.3, "kinetic_energy_and_motion": "Rh 50%, Y 47%"}, {"frequency_cm-1": 133, "symmetry": "Eu", "allowed_in": "infrared", "gruneisen_parameter": 2.5, "slope_cm-1_per_GPa": 1.4, "kinetic_energy_and_motion": "Y 65%, Rh 34%"}, {"frequency_cm-1": 137, "symmetry": "B2g", "allowed_in": "Raman", "gruneisen_parameter": 1.4, "slope_cm-1_per_GPa": 0.8, "kinetic_energy_and_motion": "Rh 98%"}, {"frequency_cm-1": 143, "symmetry": "A1u", "allowed_in": "neither Raman nor infrared", "gruneisen_parameter": 2.2, "slope_cm-1_per_GPa": 1.3, "kinetic_energy_and_motion": "Rh 100%"}, {"frequency_cm-1": 157, "symmetry": "Eu", "allowed_in": "infrared", "gruneisen_parameter": 1.8, "slope_cm-1_per_GPa": 1.1, "kinetic_energy_and_motion": "Rh 79%, Y 17%"}, {"frequency_cm-1": 165, "symmetry": "A1g", "allowed_in": "Raman", "gruneisen_parameter": 1.2, "slope_cm-1_per_GPa": 0.8, "kinetic_energy_and_motion": "Rh 94%"}, {"frequency_cm-1": 171, "symmetry": "Eg", "allowed_in": "Raman", "gruneisen_parameter": 2.15, "slope_cm-1_per_GPa": 1.5, "kinetic_energy_and_motion": "Rh 82%"}, {"frequency_cm-1": 173, "symmetry": "B1g", "allowed_in": "Raman", "gruneisen_parameter": 2.54, "slope_cm-1_per_GPa": 1.8, "kinetic_energy_and_motion": "Y 65%, Rh 34%"}, {"frequency_cm-1": 176, "symmetry": "B2u", "allowed_in": "neither Raman nor infrared", "gruneisen_parameter": 2.97, "slope_cm-1_per_GPa": 2.1, "kinetic_energy_and_motion": "Rh 99%"}, {"frequency_cm-1": 177, "symmetry": "A2u", "allowed_in": "infrared", "gruneisen_parameter": 2.06, "slope_cm-1_per_GPa": 1.5, "kinetic_energy_and_motion": "Y 82%, Rh 17%"}, {"frequency_cm-1": 289, "symmetry": "B1g", "allowed_in": "Raman", "gruneisen_parameter": 1.66, "slope_cm-1_per_GPa": 2.0, "kinetic_energy_and_motion": "Rh 96%"}, {"frequency_cm-1": 292, "symmetry": "A1g", "allowed_in": "Raman", "gruneisen_parameter": 1.8, "slope_cm-1_per_GPa": 2.2, "kinetic_energy_and_motion": "Rh 98%"}, {"frequency_cm-1": 295, "symmetry": "A2u", "allowed_in": "infrared", "gruneisen_parameter": 1.73, "slope_cm-1_per_GPa": 2.1, "kinetic_energy_and_motion": "Rh 94%"}, {"frequency_cm-1": 301, "symmetry": "B2u", "allowed_in": "neither Raman nor infrared", "gruneisen_parameter": 1.61, "slope_cm-1_per_GPa": 2.0, "kinetic_energy_and_motion": "Rh 97%"}, {"frequency_cm-1": 319, "symmetry": "Eg", "allowed_in": "Raman", "gruneisen_parameter": 1.93, "slope_cm-1_per_GPa": 2.5, "kinetic_energy_and_motion": "B 88%; stretches Rh–B"}, {"frequency_cm-1": 325, "symmetry": "Eu", "allowed_in": "infrared", "gruneisen_parameter": 1.79, "slope_cm-1_per_GPa": 2.4, "kinetic_energy_and_motion": "B 94%; turns B₂ groups"}, {"frequency_cm-1": 376, "symmetry": "B1u", "allowed_in": "neither Raman nor infrared", "gruneisen_parameter": 1.81, "slope_cm-1_per_GPa": 2.8, "kinetic_energy_and_motion": "B 100%; turns B₂ groups"}, {"frequency_cm-1": 380, "symmetry": "Eu", "allowed_in": "infrared", "gruneisen_parameter": 2.31, "slope_cm-1_per_GPa": 3.6, "kinetic_energy_and_motion": "B 90%; shifts B₂ groups"}, {"frequency_cm-1": 406, "symmetry": "A1u", "allowed_in": "neither Raman nor infrared", "gruneisen_parameter": 1.68, "slope_cm-1_per_GPa": 2.8, "kinetic_energy_and_motion": "B 100%; turns B₂ groups"}, {"frequency_cm-1": 422, "symmetry": "A2u", "allowed_in": "infrared", "gruneisen_parameter": 2.63, "slope_cm-1_per_GPa": 4.6, "kinetic_energy_and_motion": "B 88%; shifts B₂ groups"}, {"frequency_cm-1": 426, "symmetry": "A2g", "allowed_in": "neither Raman nor infrared", "gruneisen_parameter": 1.65, "slope_cm-1_per_GPa": 2.9, "kinetic_energy_and_motion": "B 97%; turns B₂ groups"}, {"frequency_cm-1": 426, "symmetry": "B2u", "allowed_in": "neither Raman nor infrared", "gruneisen_parameter": 2.63, "slope_cm-1_per_GPa": 4.6, "kinetic_energy_and_motion": "B 97%; shifts B₂ groups"}, {"frequency_cm-1": 430, "symmetry": "A1g", "allowed_in": "Raman", "gruneisen_parameter": 2.58, "slope_cm-1_per_GPa": 4.6, "kinetic_energy_and_motion": "B 94%; shifts B₂ groups"}, {"frequency_cm-1": 445, "symmetry": "B2g", "allowed_in": "Raman", "gruneisen_parameter": 1.57, "slope_cm-1_per_GPa": 2.9, "kinetic_energy_and_motion": "B 98%; turns B₂ groups"}, {"frequency_cm-1": 453, "symmetry": "Eg", "allowed_in": "Raman", "gruneisen_parameter": 1.78, "slope_cm-1_per_GPa": 3.3, "kinetic_energy_and_motion": "B 96%; shifts B₂ groups"}, {"frequency_cm-1": 470, "symmetry": "B1g", "allowed_in": "Raman", "gruneisen_parameter": 2.17, "slope_cm-1_per_GPa": 4.2, "kinetic_energy_and_motion": "B 98%; shifts B₂ groups"}, {"frequency_cm-1": 493, "symmetry": "Eg", "allowed_in": "Raman", "gruneisen_parameter": 2.23, "slope_cm-1_per_GPa": 4.5, "kinetic_energy_and_motion": "B 99%; stretches Rh–B"}, {"frequency_cm-1": 498, "symmetry": "Eu", "allowed_in": "infrared", "gruneisen_parameter": 2.37, "slope_cm-1_per_GPa": 4.9, "kinetic_energy_and_motion": "B 97%; stretches Rh–B"}, {"frequency_cm-1": 672, "symmetry": "B1g", "allowed_in": "Raman", "gruneisen_parameter": 2.26, "slope_cm-1_per_GPa": 6.3, "kinetic_energy_and_motion": "B 98%; stretches B–B"}, {"frequency_cm-1": 713, "symmetry": "A1g", "allowed_in": "Raman", "gruneisen_parameter": 2.18, "slope_cm-1_per_GPa": 6.4, "kinetic_energy_and_motion": "B 98%; stretches B–B"}, {"frequency_cm-1": 714, "symmetry": "A2u", "allowed_in": "infrared", "gruneisen_parameter": 2.08, "slope_cm-1_per_GPa": 6.1, "kinetic_energy_and_motion": "B 99%; stretches B–B"}, {"frequency_cm-1": 749, "symmetry": "B2u", "allowed_in": "neither Raman nor infrared", "gruneisen_parameter": 1.99, "slope_cm-1_per_GPa": 6.1, "kinetic_energy_and_motion": "B 99%; stretches B–B"}], "bulk_modulus_GPa": 243, "percent_change_of_axes_for_1_percent_of_volume": {"a": 0.33, "c": 0.34}}, "ground_state": {"method": "r²SCAN", "program": "dft", "energy_above_hull_meV_per_atom": 19, "magnetic_order": "none"}, "notes_on_the_results": {"notes": ["If it's really a metal, free electrons largely hide the infrared lines.", "A separate calculation of its harmonic spectrum, by frozen waves, found no imaginary mode at its own wavevectors.", "The remaining notes are on the crystal's structure and ground state.", "Another structure of this formula, one built by analogy with a form of YIr₄B₄, in space group P4_2/n, lies 13 meV per atom below the crystal."]}, "run_times": {"this_property": ["r²SCAN relaxation in a fixed cell, 3 runs (18 atoms, 490 k-points): from 31 s (3 steps) to 85 s (4 steps) on 4 vCPUs, summing to 3.3 min.", "r²SCAN relaxation in a fixed cell, 2 runs (18 atoms, 490 k-points): 16 s (2 steps) and 18 s (3 steps) on 16 vCPUs (AMD EPYC).", "r²SCAN DFPT Γ-point phonons with their ground state, 3 runs (18 atoms, 490 k-points): 23 to 26 min each on 16 vCPUs (AMD EPYC), summing to 73 min.", "Together these used 20 vCPU-hours."]}}